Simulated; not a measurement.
{"formula": "MgIn2O4", "space_group": "P4_122", "property": "Seebeck coefficient against doping and temperature", "of": {"carriers": "electrons"}, "method": {"name": "Boltzmann equation at a constant relaxation time, on r²SCAN's bands with spin–orbit coupling", "program": "The DFT code and BoltzTraP2 26.3.1", "known_error": "In our only tests with gaps over 1 eV in r²SCAN, on three oxides and TiCoSb, whose gaps reach 2.2 eV, it fell short of all 14 measured coefficients, typically by a third. Our checks add no k-points between the lines that a note describes, so a value can occasionally be off by several times what they show, above all where many bands cross near an edge, as in a supercell."}, "notes": ["Each mass is that of one parabolic band with as many electrons and the same conductivity or Seebeck coefficient.", "The values without an axis are for grains of all orientations side by side.", "While one sign of carrier conducts, the coefficient depends on how the relaxation time changes with energy, and not on its length. The second set of values has scattering in proportion to the density of states, which in doped crystals missed measurements by more, nearly always falling short, and sometimes had the wrong sign.", "The highest power factor is sought among the dopings of 10¹⁷ to 10²¹ per cm³ that give the coefficient the carriers' own sign, and leave the Fermi level within 0.5 eV of the gap.", "Doping only moves the Fermi level in the static crystal's bands, which is crude at 10²¹ per cm³. Phonon drag and polarons are left out, and whether the crystal can be so doped or so heated isn't calculated.", "The remaining notes are on the crystal's structure and ground state.", "The gap of an oxide of Zn, Cd, In or tetravalent Sn in r²SCAN is often half the real one."], "values": {"net_doping_per_cm3": [1e+18, 1e+19, 1e+20, 1e+21], "seebeck_coefficient_microvolt_per_K": {"300 K": [-316, -138, -37, null], "600 K": [-406, -216, -73, null], "900 K": [-461, -267, -105, null]}, "seebeck_coefficient_with_scattering_by_density_of_states_microvolt_per_K": {"300 K": [-270, null, -19, null], "600 K": [-356, -169, -40, null], "900 K": [-408, -215, -62, null]}, "seebeck_coefficient_by_axis_microvolt_per_K": {"a": {"300 K": [-316, -138, -37, null], "600 K": [-406, -216, -73, null], "900 K": [-461, -268, -105, null]}, "c": {"300 K": [null, null, -37, null], "600 K": [-406, -216, -73, null], "900 K": [-461, -267, -105, null]}}, "conductivity_over_relaxation_time_1e18_per_ohm_m_s": {"300 K": [0.11, 1.1, 9.3, null], "600 K": [0.1, 1.0, 9.1, null], "900 K": [0.099, 0.98, 8.9, null]}, "conductivity_over_relaxation_time_by_axis_1e18_per_ohm_m_s": {"a": {"300 K": [0.11, 1.1, 9.3, null], "600 K": [0.1, 1.0, 9.2, null], "900 K": [0.1, 0.99, 8.9, null]}, "c": {"300 K": [null, 1.1, 9.2, null], "600 K": [0.1, 1.0, 9.0, null], "900 K": [0.099, 0.97, 8.8, null]}}, "fermi_level_above_the_conduction_band_bottom_eV": {"300 K": [-0.03, 0.06, 0.29, null], "600 K": [-0.11, 0.02, 0.28, null], "900 K": [-0.22, -0.03, 0.26, null]}, "conductivity_mass_in_electron_masses": {"300 K": [0.26, 0.26, 0.3, null], "600 K": [0.27, 0.27, 0.31, null], "900 K": [0.28, 0.29, 0.32, null]}, "seebeck_mass_in_electron_masses": {"300 K": [0.25, 0.25, 0.27, null], "600 K": [0.25, 0.26, 0.27, null], "900 K": [0.26, 0.26, 0.27, null]}, "highest_power_factor_over_relaxation_time_1e10_W_per_m_K2_s": {"300 K": null, "600 K": 5.6, "900 K": 10}, "doping_at_that_power_factor_per_cm3": {"300 K": null, "600 K": 3e+19, "900 K": 6e+19}, "seebeck_coefficient_at_that_power_factor_microvolt_per_K": {"300 K": null, "600 K": -134, "900 K": -134}, "gap_of_these_bands_eV": 2.1}, "structure": {"cell": {"a": 6.278, "c": 8.883}, "sites": [["Mg", "4a", 0, 0.2371, 0], ["In", "4b", 0.5, 0.2374, 0], ["In", "4c", 0.2485, 0.2485, 0.375], ["O", "8d", 0.0137, 0.2434, 0.7644], ["O", "8d", 0.2447, 0.4752, 0.9946]], "relaxed_in": "r²SCAN", "starting_structure": "a calculated one from the Open Quantum Materials Database"}, "ground_state": {"method": "r²SCAN", "program": "dft", "energy_above_hull_meV_per_atom": 27, "magnetic_order": "none"}, "notes_on_the_results": {"notes": ["The bands have a gap of 2.10 eV, against a gap of 2.10 eV without spin–orbit coupling.", "Within 0.3 eV of their bottom, the conduction bands have minima at Γ (one valley).", "The sums count the calculated bands' states within 1.2 eV of the band edges, with BoltzTraP2's limit on the Fermi function's argument (fd._FD_XMAX) set to 60. For the second set, our script finds the mean squared velocity at each energy in bins of 0.005 meV, on up to eight randomly shifted k-meshes.", "BoltzTraP2 interpolated the bands from 213 k-points that symmetry leaves distinct, and misses further points near the edges by about 1 meV. The crystal's lattice planes lie up to 8.9 Å apart, so each k-point near a band edge was put on a line of 12 across the zone, at right angles to those planes. As a check, the sums were repeated with lines of half as many, and with a Fourier series that is smoother from one line to the next, each time with other random shifts. That changes the given tables of Seebeck coefficients and conductivities by 4% or less, with a coefficient's size taken as at least 86 μV/K and at most 500. Any that it changes by over 5%, or doesn't give, is null, as is an axis's coefficient wherever its conductivity is. So is any mass or power factor that rests on one, or itself changes by over 10%, or whose best doping isn't settled.", "A Seebeck coefficient is also null where the Fermi level would lie over 0.5 eV beyond the gap, which wasn't calculated."]}, "run_times": {"this_property": ["r²SCAN+SOC single point with band energies, 3 runs (28 atoms, 36 k-points): from 35 s (bands at 20 k-points) to 91 s (bands at 83 k-points) on 16 vCPUs (AMD EPYC), summing to 2.7 min.", "r²SCAN+SOC single point with band energies (28 atoms, 36 k-points, bands at 125 k-points): 5.3 min on 16 vCPUs (Intel Xeon).", "BoltzTraP2, band interpolation and Boltzmann transport, 3 runs (28 atoms, 42 bands): from 14 s to 20 s (both of those: 213 irreducible k-points) on 4 vCPUs (AMD EPYC), summing to 52 s.", "BoltzTraP2, band interpolation and search for valleys (28 atoms, 42 bands, 94 irreducible k-points): 3 s on 4 vCPUs (AMD EPYC).", "Together these used 2.2 vCPU-hours."]}}